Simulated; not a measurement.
{"formula": "MnZn2H5", "space_group": "Imm2", "property": "orbital make-up of the electronic states", "method": {"name": "r²SCAN, with Löwdin's projections of the states", "program": "our DFT code", "known_error": "In our tests on 61 crystals, our DFT code and VASP agreed within 0.05 eV on a centre and 1 point on a share nine times in ten, but another choice of orbitals often changes a share by 10 to 60% of itself, and typically moves a centre by 0.1 eV, or by 0.3 for an early metal's d and 0.7 for a metal's p."}, "notes": ["Our DFT code projects the states on free atoms' orbitals, made orthogonal by Löwdin's method, and our own script averages over energy, so counts and shares are approximate.", "A shell's centre is the mean energy of the middle 80% of its filled states, over all its element's atoms, and its marks are the means around their 10% and 90% points. Its count includes its share of the bonds, so a formally empty shell has one too.", "In our tests against measurement (in arXiv:1505.05245 and arXiv:2007.11150), r²SCAN put the d states of Zn and Cd 1.6 to 3.2 eV too high.", "Energies are from the valence-band top, and states are counted down to −12 eV, or −17 for Zn 3d. A shell may have gaps between its marks, so its centre is a mean and needn't be a level. Weight in a distant band can pull a mark far out, and the centre too.", "The shares of the highest filled and the lowest empty state are means over any states that are degenerate with them. Those within 0.3 eV can differ, since a flatter band nearby can outweigh that state.", "The rest of the states lies in shells that aren't named, such as most elements' outer s, or in no orbital, as between the atoms. Most metals' empty p shells aren't projected on, so their neighbours' counts and shares take in part of that weight."], "values": {"filled_shells": {"Mn 3d": {"electrons_per_atom": 6.5, "centre_eV": -1.79, "lower_mark_eV": -5.0, "upper_mark_eV": -0.4}, "Zn 3d": {"electrons_per_atom": 10.0, "centre_eV": -7.34, "lower_mark_eV": -8.0, "upper_mark_eV": -6.3}, "H 1s": {"electrons_per_atom": 1.4, "centre_eV": -5.76, "lower_mark_eV": -9.0, "upper_mark_eV": -3.1}}, "shares_within_0.3_eV_of_the_valence_band_top_percent": {"Mn 3d": 96, "Zn 3d": 2, "H 1s": 1, "the rest": 2}, "shares_within_0.3_eV_of_the_conduction_band_bottom_percent": {"Mn 3d": 76, "H 1s": 11, "the rest": 13}, "shares_of_the_highest_filled_state_percent": {"Mn 3d": 97, "Zn 3d": 2, "the rest": 1}, "shares_of_the_lowest_empty_state_percent": {"Mn 3d": 70, "H 1s": 17, "the rest": 13}}, "structure": {"cell": {"a": 3.193, "b": 6.461, "c": 6.147}, "sites": [["Mn", "2a", 0, 0, 0], ["Zn", "4d", 0, 0.2821, 0.2857], ["H", "2a", 0, 0, 0.2684], ["H", "2a", 0, 0, 0.7358], ["H", "2b", 0, 0.5, 0.5861], ["H", "4d", 0, 0.254, 0.9865]], "relaxed_in": "r²SCAN", "starting_structure": "a calculated one from the Alexandria database"}, "ground_state": {"method": "r²SCAN", "program": "our DFT code", "energy_above_hull_meV_per_atom": 52, "magnetic_order": "none"}, "notes_on_the_results": {"notes": ["The remaining notes are on the crystal's structure and ground state.", "At its size, the gap in r²SCAN is typically 20 to 40% too narrow, by our tests, and can be under half the real one."]}, "run_times": {"this_property": ["Our DFT code, r²SCAN single point with density of states (8 atoms, 10×10×10 k-mesh, 19×19×19 k-mesh for the density of states): 41 s on 16 vCPUs (Intel Xeon)."]}}